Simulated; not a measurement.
{"material": "amorphous Sb₃₄Te₆₆", "family": "infrared chalcogenide glasses", "design": {"base": "Te", "second": "Sb", "second_percent": 34, "third": null, "third_percent": 0, "fourth": null, "fourth_percent": 0}, "nominal_atomic_percent": {"Sb": 34.0, "Te": 66.0}, "method": "One cell of this glass, which learned potentials quenched from the melt and DFT then relaxed. One cell's values scatter about the glass's. The melts were cooled under a load, which was chosen to bring six trial glasses near their measured densities. So fast a quench leaves more disorder than a real glass has, and the composition may really crystallise or unmix. VASP then calculated the cells in r²SCAN+rVV10 at one k-point, without spin. A cell counts as relaxed if no force is over 0.15 eV/Å. A learned potential proposes how the ions follow a strain or a field, and directions in which it slides are pinned. That can leave one cell's modulus a fifth too high. The moduli are Voigt's averages, an upper bound. Neighbours are counted within 0.4 Å of the sum of their covalent radii but not across four-membered rings, and their means are over the atoms. The mean bond length averages each kind of bond's median. The formation energy is from the elements' crystals and molecules, whose runs had their own cutoff and k-meshes, with no correction. The electrons' responses are plain r²SCAN's. The spectrum is of independent electrons on a finer mesh, with the empty bands raised by HSE06's shift. Tauc's line is fitted where α is 100,000 to 400,000 per cm. The index is at 1550 nm, from that spectrum alone. The index leaves out the defects' absorption, below the Tauc gap or under 0.25 eV in r²SCAN. A nearly gapless cell's index can be a fifth from the others'.", "check_against_measurements": {"summary": "Against measurements on chalcogenide films and glasses, this method's mean error, and its root-mean-square error in a change, were: density 3% low and 4% (32 cases, and 1 with no value); Young's modulus 14% low and 20% (32 cases); index 7% high and 11% (18 cases); dielectric constant κ 4% high and 24% (8 cases, and 2 with no value); Tauc gap 22% low and 29% (27 cases). Over amorphous materials of all sorts, they were 1% high and 2% for 50 bond lengths, and 1% high and 13% for 53 coordination numbers. Between like materials the Tauc gap did no better than predicting no change. There were too few cases to judge dielectric constant κ. No formation energy or thermal conductivity was compared.", "properties": {"density": {"bar": "met", "least_change_taken_as_resolved": "10%"}, "Young's modulus": {"bar": "missed, with an error in a change of 20%, against a bar of 13% and 44% for predicting no change", "least_change_taken_as_resolved": "22%"}, "refractive index": {"bar": "missed, with an error in a change of 11%, against a bar of 3.5% and 22% for predicting no change", "least_change_taken_as_resolved": "13%"}, "mean bond length": {"bar": "missed, with an error in a change of 2.7% among films, against a bar of 2% and 22% for predicting no change", "least_change_taken_as_resolved": "4%"}, "mean coordination number": {"bar": "missed, with an error in a change of 13% (15% among films), against a bar of 10% and 69% for predicting no change", "least_change_taken_as_resolved": "17%"}}, "failed": {"Tauc gap, between like materials": "an error in a change of 29%, against a bar of 9% and 24% for predicting no change"}}, "atoms_in_the_cell": {"Sb": 34, "Te": 66}, "density_g_per_cm3": 5.823, "youngs_modulus_gpa": 21.074, "mean_coordination": 2.62, "mean_bond_length_angstrom": 2.908, "formation_energy_ev_per_atom": 0.006, "refractive_index": 5.027, "tauc_gap_ev": 0.73, "bulk_modulus_gpa": 16.966, "shear_modulus_gpa": 8.15, "hse06_gap_between_levels_at_gamma_ev": 0.903, "failures": ["It gave no response to a field. Its Born charges missed their sum rule by over 0.1 e an atom, as a stalled run's can, and it is left out."], "structure_from_the_learned_potential": {"cubic_cell_side_angstrom": 15.029, "positions_angstrom": {"Sb": [[6.547, 3.245, 14.334], [9.77, 9.112, 12.399], [2.083, 5.54, 1.045], [5.1, 0.003, 2.297], [9.886, 3.214, 2.38], [11.745, 10.271, 4.557], [10.775, 6.06, 5.45], [14.24, 1.207, 13.414], [5.939, 12.896, 14.022], [3.849, 2.142, 11.028], [8.505, 2.449, 7.744], [5.291, 5.474, 8.202], [1.454, 1.135, 1.777], [4.109, 11.752, 5.208], [12.631, 2.845, 6.421], [0.437, 14.72, 6.48], [0.415, 12.162, 3.344], [8.837, 5.02, 11.3], [3.505, 6.514, 3.913], [14.106, 13.377, 10.272], [6.582, 11.381, 10.455], [7.547, 0.882, 11.761], [12.258, 14.868, 3.288], [0.165, 2.595, 9.707], [1.387, 8.79, 13.939], [1.941, 4.397, 6.961], [11.417, 1.8, 10.669], [11.564, 12.054, 0.569], [3.271, 9.947, 9.449], [11.478, 7.957, 1.161], [7.719, 6.722, 0.701], [8.057, 11.715, 5.449], [14.396, 7.394, 3.578], [13.569, 9.609, 10.549]], "Te": [[2.352, 14.103, 4.255], [4.92, 3.837, 5.812], [3.288, 7.153, 6.725], [13.504, 3.551, 12.026], [2.207, 1.462, 7.869], [14.277, 4.936, 7.954], [6.888, 0.216, 4.541], [11.238, 6.444, 12.207], [1.285, 0.502, 11.572], [1.227, 12.151, 8.299], [9.434, 9.805, 0.295], [14.693, 6.741, 0.165], [3.637, 7.135, 14.287], [3.692, 2.559, 2.704], [1.318, 7.866, 9.336], [3.096, 14.831, 14.742], [2.561, 4.501, 10.129], [8.333, 4.588, 5.202], [4.384, 10.604, 1.908], [2.395, 12.154, 0.431], [13.338, 10.149, 1.784], [11.528, 1.505, 0.908], [7.543, 8.376, 9.778], [4.949, 7.732, 10.474], [5.944, 9.585, 6.115], [13.378, 12.713, 5.239], [9.872, 8.011, 3.526], [10.177, 1.161, 5.53], [9.734, 2.796, 12.862], [0.352, 3.311, 0.35], [12.212, 14.373, 12.314], [12.206, 11.667, 9.105], [0.858, 5.002, 4.197], [12.355, 10.0, 13.053], [3.798, 2.868, 13.794], [5.939, 8.396, 3.631], [6.868, 6.224, 13.081], [8.677, 13.568, 13.57], [6.087, 4.647, 1.73], [10.078, 5.239, 0.329], [1.869, 8.776, 3.181], [6.508, 3.231, 10.146], [9.912, 10.129, 6.862], [7.149, 13.014, 7.788], [5.353, 13.948, 11.152], [9.27, 11.957, 11.299], [13.174, 0.697, 8.355], [7.359, 0.837, 0.773], [11.235, 7.9, 9.802], [7.803, 6.571, 7.322], [12.208, 4.498, 3.583], [10.073, 12.868, 2.787], [10.629, 4.033, 8.702], [5.057, 1.058, 6.428], [2.987, 10.941, 12.137], [10.311, 13.557, 6.532], [0.18, 11.635, 12.331], [14.552, 1.666, 4.545], [6.01, 10.219, 13.133], [1.638, 10.478, 5.934], [6.675, 12.177, 1.859], [9.174, 0.154, 9.551], [0.289, 7.188, 11.888], [13.474, 8.477, 6.041], [4.298, 12.966, 7.789], [14.068, 13.841, 1.306]]}}, "structure_relaxed_by_dft": {"cubic_cell_side_angstrom": 15.301, "positions_angstrom": {"Sb": [[6.572, 3.329, 14.463], [10.07, 9.229, 12.569], [2.103, 5.644, 1.108], [5.181, 0.134, 2.356], [10.183, 3.309, 2.67], [11.838, 10.593, 4.687], [10.904, 6.332, 5.697], [14.632, 1.196, 13.522], [5.989, 13.231, 14.165], [4.072, 2.13, 11.022], [8.85, 2.486, 7.788], [5.386, 5.547, 8.379], [1.413, 1.181, 1.769], [4.078, 11.96, 5.437], [12.926, 2.936, 6.686], [0.478, 15.005, 6.594], [0.356, 12.416, 3.469], [9.138, 5.052, 11.512], [3.458, 6.624, 4.07], [14.335, 13.564, 10.515], [6.877, 11.774, 10.569], [7.752, 0.893, 11.78], [12.451, 15.083, 3.362], [0.276, 2.46, 9.802], [1.545, 8.892, 14.189], [1.965, 4.243, 7.053], [11.63, 1.821, 10.79], [11.611, 12.224, 0.619], [3.167, 9.935, 9.579], [11.602, 8.108, 1.361], [7.901, 6.734, 0.705], [7.99, 11.76, 5.566], [14.644, 7.606, 3.565], [13.896, 9.736, 10.942]], "Te": [[2.298, 14.344, 4.37], [4.986, 3.868, 5.981], [3.215, 7.065, 6.938], [13.826, 3.477, 12.088], [2.403, 1.314, 7.949], [14.604, 4.913, 8.122], [7.267, 0.936, 4.12], [11.462, 6.502, 12.53], [1.35, 0.426, 11.665], [1.163, 12.073, 8.484], [9.609, 9.945, 0.378], [15.045, 6.926, 0.147], [3.758, 7.231, 14.671], [3.687, 2.615, 2.633], [1.235, 7.835, 9.58], [2.956, 15.056, 15.048], [2.692, 4.523, 10.056], [8.518, 4.718, 5.493], [4.436, 10.903, 2.052], [2.448, 12.371, 0.385], [13.391, 10.357, 1.979], [11.861, 1.682, 1.152], [7.531, 8.791, 9.816], [5.089, 7.796, 10.655], [5.863, 9.702, 6.24], [13.593, 12.922, 5.381], [9.943, 8.187, 3.711], [10.444, 1.174, 5.722], [9.966, 2.814, 13.035], [0.476, 3.385, 0.249], [12.531, 14.645, 12.531], [12.418, 11.728, 9.486], [0.772, 5.226, 4.227], [12.61, 10.072, 13.442], [3.856, 2.862, 13.801], [5.909, 8.626, 3.688], [7.182, 6.375, 13.302], [8.782, 13.855, 13.818], [6.123, 4.702, 1.607], [10.28, 5.183, 0.482], [1.929, 8.906, 3.327], [6.647, 3.276, 10.305], [9.979, 10.568, 7.143], [7.015, 13.496, 7.578], [5.475, 14.411, 11.196], [9.568, 12.209, 11.611], [13.478, 0.678, 8.544], [7.312, 0.855, 0.579], [11.493, 8.018, 10.165], [7.867, 6.763, 7.478], [12.404, 4.683, 3.945], [10.228, 13.243, 2.811], [10.984, 4.11, 8.963], [5.905, 1.24, 6.498], [2.961, 11.137, 12.196], [10.317, 13.703, 6.545], [0.197, 11.848, 12.586], [14.858, 1.752, 4.827], [6.094, 10.595, 13.089], [1.6, 10.614, 6.072], [6.699, 12.452, 1.665], [9.413, 0.091, 9.62], [0.379, 7.192, 12.244], [13.57, 8.676, 6.006], [4.265, 12.951, 8.115], [14.251, 14.043, 1.396]]}}, "run_times": ["melt and quench on a learned NEP in LAMMPS, and an anneal on PET-MAD-S 1.6, 6 runs (100 atoms): 975 to 1,348 s each on 4 vCPUs (AMD EPYC).", "r²SCAN+rVV10 relaxation in VASP, 6 runs (100 atoms): 691 to 2,427 s each on 16 vCPUs (AMD EPYC, Intel Xeon).", "r²SCAN response to a field in VASP, with no result, 3 runs: 6,711 to 9,526 s each on 16 vCPUs (AMD EPYC, Intel Xeon).", "r²SCAN+rVV10 elastic constants in VASP, 6 runs (100 atoms): 945 to 2,268 s each on 16 vCPUs (AMD EPYC, Intel Xeon).", "HSE06 levels in VASP, 4 runs (100 atoms): 218 to 296 s each on 16 vCPUs (AMD EPYC).", "r²SCAN optical spectrum in VASP, 4 runs (100 atoms): 473 to 1,050 s each on 16 vCPUs (AMD EPYC, Intel Xeon).", "r²SCAN response to a field in VASP (100 atoms): 4,289 s on 16 vCPUs (Intel Xeon)."]}